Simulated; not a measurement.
{"formula": "VSb2Se4", "space_group": "C2/m", "property": "lattice thermal conductivity", "of": {"temperature_K": 600}, "method": {"name": "the phonons' Boltzmann equation with three-phonon, four-phonon and isotope scattering but none by spins, and wave-like tunnelling between branches, on forces from r²SCAN+rVV10", "program": "The DFT code, phono3py 4.13 and FourPhonon 1.3, with our own scripts for the force constants", "known_error": "In our test of r²SCAN+rVV10 near 300 K on 14 crystals of layers or chains, and none of molecules, it was typically a factor of 1.4 from the measured value, and mostly too high. None of those was a metal or a magnet, or held hydrogen."}, "notes": ["The crystal is taken as perfectly ordered, and any mixing of its elements on one kind of site, as in a solid solution, would usually lower the conductivity, and greatly if their masses differ widely.", "The conductivity is a mean over directions, for the perfect lattice as it is at 0 K, whether or not that survives to this temperature.", "The force constants were fitted to the forces in 100 randomly displaced supercells, with Born charges found by perturbation theory with PBEsol+U, on the crystal as relaxed in that, with a U of 2.4 eV on V.", "The forces are those of the ferromagnetic state that was calculated, at 0 K. Heat that the spins carry is left out, and so is their scattering of phonons. That scattering would lower the lattice's part, above all where the spins are disordered. In our test at 300 K, MnF₂, MnO and MnTe, and NiO and Fe₂O₃ with a U, came out at 0.7 to 1.4 times their measured conductivities, but Cr₂O₃ at 3.4 times.", "The strongest bonds set the cubic forces' share, which says little of a loosely held atom.", "The carriers' medians are weighted by the heat that each mode carries, and that of the free path needn't be the product of the other two. These medians follow whichever modes still carry the heat, so more scattering can raise them.", "Branches are counted from the lowest at each wavevector.", "The phonons' mesh has 450 wavevectors, and a listed mode's share of the heat is that of all its equivalent wavevectors together. The modes nearest Γ also stand for the longer waves that the mesh misses, so their shares, and those of the lowest frequencies, depend on the mesh.", "Tunnelling between branches is in the conductivity, and is left out of the shares of the heat and of the medians.", "An element's sites are numbered in the order in which the structure lists them.", "The heat capacity and the diffusivity too are the vibrations' alone.", "Wavevectors q are in the reciprocal axes of the conventional cell.", "The values leave out spin–orbit coupling.", "The remaining notes are on the crystal's structure and ground state.", "Without a U, the gap in r²SCAN+rVV10 of a compound with moments on an open d shell can be several times too narrow.", "r²SCAN+rVV10 can choose the wrong magnetic order, or give one to a crystal that really has none."], "caution": "Some of these results are doubtful; see the notes after them.", "structure": {"cell": {"a": 13.001, "b": 3.927, "c": 15.703, "beta": 114.04}, "sites": [["V", "2a", 0, 0, 0], ["V", "2c", 0, 0, 0.5], ["Sb", "4i", 0.2313, 0, 0.3738], ["Sb", "4i", 0.3569, 0, 0.1335], ["Se", "4i", 0.0122, 0, 0.1703], ["Se", "4i", 0.1593, 0, 0.6738], ["Se", "4i", 0.3493, 0, 0.9637], ["Se", "4i", 0.3926, 0, 0.5427]], "relaxed_in": "r²SCAN+rVV10", "starting_structure": "a guess, made by putting other elements into another crystal's structure, and relaxing or resizing it with learned potentials"}, "values": {"conductivity_W_per_m_K": 1.0, "conductivity_by_axis_W_per_m_K": {"a": null, "b": 1.9, "c": null}, "principal_conductivities_W_per_m_K": [null, null, 1.9], "isotopically_pure_conductivity_W_per_m_K": 1.0, "conductivity_in_100_nm_grains_W_per_m_K": 0.92, "frequency_below_which_heat_is_carried_in_100_nm_grains_cm-1": {"50%": 39, "90%": 99}, "percent_of_heat_by_the_lowest_three_branches_in_100_nm_grains": 44, "lattice_thermal_diffusivity_mm2_per_s": 0.66, "isochoric_heat_capacity_MJ_per_m3_K": 1.57, "heat_carriers": {"median_free_path_nm": 9.7, "median_speed_km_per_s": 1.7, "median_lifetime_ps": 5.0, "percent_of_heat_capacity_that_carries_half_the_heat": 1.7}, "frequency_below_which_heat_is_carried_cm-1": {"50%": 34, "90%": 93}, "percent_of_heat_by_frequency_cm-1": {"0 to 20": 21, "20 to 40": 35, "40 to 60": 23, "60 to 80": 7, "80 to 100": 6, "100 to 120": 2, "120 to 140": 2, "over 140": 5}, "percent_of_heat_by_branch": {"1": 18, "2": 15, "3": 14, "4": 14, "5": 9, "6": 7, "7 to 42": 24}, "modes_that_carry_the_most_heat": [{"branch": 3, "at": "q = (0, 1/15, 0)", "equivalent_wavevectors": 2, "frequency_cm-1": 23, "speed_km_per_s": 3.8, "lifetime_ps": 17, "percent_of_heat": 2.5}, {"branch": 2, "at": "q = (1/5, 1/15, 0)", "equivalent_wavevectors": 4, "frequency_cm-1": 15, "speed_km_per_s": 2.0, "lifetime_ps": 27, "percent_of_heat": 1.9}, {"branch": 4, "at": "q = (1/5, 0, −1/3)", "equivalent_wavevectors": 2, "frequency_cm-1": 21, "speed_km_per_s": 2.7, "lifetime_ps": 19, "percent_of_heat": 1.9}, {"branch": 5, "at": "q = (1/5, 1/15, −1/3)", "equivalent_wavevectors": 4, "frequency_cm-1": 32, "speed_km_per_s": 3.5, "lifetime_ps": 6.3, "percent_of_heat": 1.6}, {"branch": 4, "at": "q = (1/5, 0, 0)", "equivalent_wavevectors": 2, "frequency_cm-1": 16, "speed_km_per_s": 2.9, "lifetime_ps": 19, "percent_of_heat": 1.6}, {"branch": 3, "at": "q = (0, 1/15, 1/3)", "equivalent_wavevectors": 4, "frequency_cm-1": 22, "speed_km_per_s": 3.2, "lifetime_ps": 11, "percent_of_heat": 1.6}, {"branch": 4, "at": "q = (0, 1/15, 1/3)", "equivalent_wavevectors": 4, "frequency_cm-1": 24, "speed_km_per_s": 2.7, "lifetime_ps": 8.5, "percent_of_heat": 1.3}, {"branch": 2, "at": "q = (1/5, 1/15, −1/3)", "equivalent_wavevectors": 4, "frequency_cm-1": 18, "speed_km_per_s": 1.8, "lifetime_ps": 18, "percent_of_heat": 1.3}], "heat_capacity_weighted_anharmonic_linewidth_percent_of_frequency": 4.5, "cubic_forces_at_classical_thermal_displacements_percent_of_harmonic": 29, "four_phonon_percent_of_heat_carrying_phonons_scattering": 13, "tunnelling_percent_of_conductivity": 16}, "ground_state": {"method": "r²SCAN+rVV10", "program": "dft", "energy_above_hull_meV_per_atom": 43, "magnetic_order": "ferromagnetic"}, "notes_on_the_results": {"notes": ["The direction of the lowest principal value lies 5° from the normal to a and b.", "The lowest value by direction isn't settled, since much of it is tunnelling between modes, which this method overestimates across weakly bound layers or chains. So only the highest counts as a value.", "The conductivity would be 14% higher without four-phonon scattering, and 5% lower in the relaxation-time approximation.", "Our own correction for the longest sound waves, which phono3py's mesh samples poorly, gives 8% of the conductivity.", "The grains' walls are taken to scatter every phonon. The conductivity in grains includes 0.16 W/(m K) of tunnelling, which was calculated again with the walls' scattering added to the modes' widths.", "Tunnelling isn't calculated again for the mean values without four-phonon scattering and with one isotope of each element, but is held at 0.16 W/(m K).", "By the fitted force constants, the lowest optical mode at Γ is 10 cm⁻¹, moving the atoms mostly along b, with 52% of its kinetic energy on Se (14% on Se4 and 13% on Se2) and 40% on Sb (22% on Sb2 and 19% on Sb1); and the lowest mode of the waves that double the cell, at q = (0, 0, 1/2), is 4 cm⁻¹, moving the atoms mostly along b, with 49% of its kinetic energy on Se (25% on Se1 and 24% on Se3) and 43% on Sb (42% on Sb2). Under 40 cm⁻¹ the fit can be off by tens of cm⁻¹, and can hide a weak instability. A mode can be low because its atoms are heavy, so these shares needn't show which atom is held most loosely.", "At 600 K its phonons are strongly damped. Heat then also shifts their frequencies, which is left out, and can change the value by a third or more.", "In its harmonic spectrum, by frozen waves, a mode at Γ or on the zone's boundary is too soft, beside the calculation's noise, to be sure of its frequency or that it's real."]}, "run_times": {"this_property": ["Drawing of randomly displaced supercells: 1 s on 4 vCPUs (AMD EPYC).", "r²SCAN+rVV10 single point, 104 runs (spin-polarised): from 41 s (42 atoms, 18 k-points) to 6.0 min (70 atoms, 12 k-points) on 16 vCPUs, summing to 4.1 h.", "PBEsol+U single point (14 atoms, 36 k-points, spin-polarised): 24 s on 4 vCPUs (Intel Xeon).", "PBEsol+U single point (14 atoms, 192 k-points, spin-polarised): 58 s on 16 vCPUs (Intel Xeon).", "PBEsol+U relaxation, 2 runs (14 atoms, spin-polarised): 35 s (64 k-points, 9 steps) and 37 s (120 k-points, 2 steps) on 16 vCPUs (Intel Xeon).", "PBEsol+U single point with band energies, 3 runs (14 atoms, 120 k-points, spin-polarised): from 33 s (bands at 47 k-points) to 42 s (bands at 139 k-points) on 16 vCPUs (Intel Xeon), summing to 1.8 min.", "PBEsol+U DFPT permittivity and Born charges with their ground state (14 atoms, 120 k-points, 640-point k-mesh for the density and further k-points of its own for the field's response, spin-polarised): 3.8 min on 32 vCPUs (Intel Xeon).", "phono3py and FourPhonon, phonon Boltzmann transport with three-phonon scattering and randomly sampled four-phonon processes, after a fit of force constants to given forces (14 atoms, 450 three-phonon q-points): 4.1 min on 16 vCPUs (Intel Xeon).", "Together these used 70 vCPU-hours."]}}